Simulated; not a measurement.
{"formula": "Hf4AlSn", "space_group": "I422", "property": "Mössbauer parameters", "of": {"nucleus": "119Sn"}, "method": {"name": "r²SCAN", "program": "dft", "known_error": "In our tests its isomer shifts missed 27 measured ones by 0.12 mm/s on average, and its splittings were typically a quarter off, and too large for tin(II)."}, "notes": ["The parameters are for atoms at rest. Velocities are for the γ ray of 23.87 keV. The splitting has the sign of eQVzz, for the excited level's tabulated quadrupole moment Q of −132 mb (Stone, IAEA, INDC(NDS)-0833, 2021).", "The isomer shift is against CaSnO₃ or SnO₂, from the density at the nucleus by a straight line that is fitted to the measured shifts of 27 sites. How well it ranks similar crystals hasn't been tested.", "Spin–orbit coupling is left out, which can move the gradients at and beside Hf and Sn. In our tests it moved some heavy elements' by next to nothing, and Bi's in Bi₂Se₃ by over half."], "values": {"sites": {"Sn": {"isomer_shift_mm_per_s": 1.6, "quadrupole_splitting_mm_per_s": -0.71, "Vzz_1e21_V_per_m2": 8.6, "asymmetry": 0, "Vzz_axis": "along c (towards a neighbouring Al)"}}}, "structure": {"cell": {"a": 6.858, "c": 5.391}, "sites": [["Hf", "8j", 0.1505, 0.6505, 0.25], ["Al", "2a", 0, 0, 0], ["Sn", "2b", 0, 0, 0.5]], "relaxed_in": "r²SCAN", "starting_structure": "a guess, made by putting other elements into a known structure and scaling its cell"}, "ground_state": {"method": "r²SCAN", "program": "dft", "energy_above_hull_meV_per_atom": 29, "magnetic_order": "none"}, "notes_on_the_results": {"notes": ["By Löwdin's projections, Sn's valence shell holds 1.17 s and 3.17 p electrons, of which the p orbital along the axis of Vzz holds 0.93 electrons, and the two across it 1.12 each on average. These counts move charge from anions to cations, so they compare only between sites with like neighbours, and to about 0.03 electron. In our tests an imbalance of under 0.2 electron followed the gradient poorly. In a few test crystals an s electron was worth about +3.6 mm/s of shift, and a p electron −0.4."]}, "run_times": {"this_property": ["r²SCAN single point with electric field gradients (6 atoms, 15×15×15 k-mesh): 16 s on 16 vCPUs (AMD EPYC).", "r²SCAN single point with electric field gradients (6 atoms, 1,536 k-points): 36 s on 4 vCPUs (AMD EPYC).", "r²SCAN single point (6 atoms, 9×9×9 k-mesh): 25 s on 4 vCPUs (AMD EPYC).", "Together these used 8.3 vCPU-minutes."]}}